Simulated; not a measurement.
{"formula": "Fe4Ge", "space_group": "P-1", "property": "magnetic ground state among collinear orders", "method": {"name": "r²SCAN", "program": "dft", "known_error": "On metals of V to Ni other than oxides and halides in our tests, it told rightly whether a magnet has a net moment or is an antiferromagnet in 82 of 96, made strong magnets' net moments 14% too large on average, and gave moments to 13 of 22 that have no magnetic order. Its competing phases and elements may have used one too. Put on one zero, their energies agreed within 0.13 meV per atom in nine of ten, but about one magnetic run in fifty ended in another state."}, "notes": ["The moments are spins alone, and a site's is that within a sphere whose radius is about 0.4 of its atom's shortest bond.", "A label such as Fe1 counts that element's sites, in the structure's order.", "The polarisation is averaged over about 0.1 eV.", "Moments that are too large can reverse the polarisation's sign, as they do in iron.", "r²SCAN puts the magnetic metals Cr, Fe and Co too low in energy beside many of their compounds, so one that has been made can seem unstable, most of all where that element is among its competing phases.", "In our tests r²SCAN made most magnetic metals' net moments too large, a few by over half. A weak moment can be several times too large, and even a large one may not be real."], "caution": "Some of these results are doubtful; see the notes after them.", "values": {"magnetic_order": "ferromagnetic", "kind_of_order_is_decided_in_this_method": true, "net_moment_μB_per_formula_unit": 10.34, "magnetisation_T": 1.99, "site_moments_μB": {"Fe1": 2.62, "Fe2": 2.72, "Fe3": 2.72, "Fe4": 2.76, "Ge": -0.08}, "spin_polarisation_at_fermi_level_percent": 0, "list_of_orders": [{"order": "parallel spins", "energy_meV_per_magnetic_atom": 0}, {"order": "spins opposed in none of the Fe1–Fe1 pairs at 2.40 Å, none of the Fe1–Fe4 pairs at 2.46 Å, none of the Fe1–Fe2 pairs at 2.46 Å, none of the Fe2–Fe3 pairs at 2.49 Å and all of the Fe4–Fe4 pairs at 2.50 Å", "energy_meV_per_magnetic_atom": 120}, {"order": "spins opposed in none of the Fe1–Fe1 pairs at 2.40 Å, none of the Fe1–Fe4 pairs at 2.46 Å, none of the Fe1–Fe2 pairs at 2.46 Å, half of the Fe2–Fe3 pairs at 2.49 Å and none of the Fe4–Fe4 pairs at 2.50 Å", "energy_meV_per_magnetic_atom": 141}, {"order": "spins opposed in all of the Fe1–Fe1 pairs at 2.40 Å, none of the Fe1–Fe4 pairs at 2.46 Å, none of the Fe1–Fe2 pairs at 2.46 Å, none of the Fe2–Fe3 pairs at 2.49 Å and none of the Fe4–Fe4 pairs at 2.50 Å", "energy_meV_per_magnetic_atom": 160}]}, "structure": {"cell": {"a": 4.774, "b": 4.732, "c": 6.318, "alpha": 71.31, "beta": 77.89, "gamma": 64.09}, "sites": [["Fe", "2i", 0.0577, 0.232, 0.3944], ["Fe", "2i", 0.2541, 0.2537, 0.999], ["Fe", "2i", 0.3451, 0.7577, 0.8009], ["Fe", "2i", 0.4319, 0.2592, 0.594], ["Ge", "2i", 0.1601, 0.7343, 0.2145]], "relaxed_in": "r²SCAN", "starting_structure": "a guess, made by putting other elements into another crystal's structure, and relaxing or resizing it with learned potentials"}, "ground_state": {"method": "r²SCAN", "program": "dft", "energy_above_hull_meV_per_atom": 5}, "notes_on_the_results": {"notes": ["By their coarse meshes of k-points, the list's energies can be several meV off.", "This is the lowest state found from 42 collinear starts. The list's distances and energies, per Fe, are from rougher runs with fewer k-points, on the structure relaxed from parallel spins. With the two compared states relaxed and with the full k-points, the best other state lies 112 meV per Fe higher. The list leaves out further states, from +153 up."]}}